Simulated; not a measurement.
{"formula": "Ag2ScAlSe4", "space_group": "Pmn2_1", "property": "effective masses", "method": {"name": "r²SCAN+rVV10 without spin–orbit coupling or phonons, as the bare bands' conductivity masses, averaged over each edge's carriers at 300 K", "program": "The DFT code and BoltzTraP2 26.3.1", "known_error": "In our tests against HSE06 with spin–orbit coupling, r²SCAN's mean masses were 8% off for the electrons of 12 semiconductors and 13% off for the holes of nine, which were mostly too light."}, "notes": ["A carrier's mass is the harmonic mean over directions.", "The distance to the next band is the least at one k-point, among the states within 0.1 eV of the edge.", "Coordinates of k are in the reciprocal axes of the conventional cell.", "The remaining notes are on the crystal's structure and ground state.", "r²SCAN+rVV10 puts Cu's and Ag's filled d levels too high, so such a compound's gap is typically 0.6 to 1.1 eV too narrow, and can close."], "caution": "Some of these results are doubtful; see the notes after them.", "structure": {"cell": {"a": 8.208, "b": 7.263, "c": 6.866}, "sites": [["Ag", "4b", 0.2415, 0.1945, 0], ["Sc", "2a", 0, 0.3391, 0.4634], ["Al", "2a", 0, 0.6769, 0.9739], ["Se", "2a", 0, 0.3761, 0.836], ["Se", "2a", 0, 0.6629, 0.3215], ["Se", "4b", 0.2382, 0.8423, 0.876]], "relaxed_in": "r²SCAN+rVV10", "starting_structure": "a calculated one from the Alexandria database"}, "values": {"electron_mass_mₑ": 1.7, "electron_masses_by_direction_mₑ": {"along a": 1.2, "along c": 1.5, "along b": 4.2}, "electron_density_of_states_mass_mₑ": 2.0, "effective_density_of_conduction_states_at_300_K_per_cm3": 7.2e+19, "conduction_bottom_at": "zone-boundary point k = (0, 0.5, 0)", "distance_to_the_next_conduction_band_eV": 0.0, "hole_mass_mₑ": 1.6, "hole_masses_by_direction_mₑ": {"along a": 0.67, "along c": 2.9, "along b": 12}, "hole_density_of_states_mass_mₑ": 3.1, "effective_density_of_valence_states_at_300_K_per_cm3": 1.3e+20, "valence_top_at": "zone-boundary point k = (0, 0.5, 0)", "distance_to_the_next_valence_band_eV": 0.02}, "ground_state": {"method": "r²SCAN+rVV10", "program": "dft", "energy_above_hull_meV_per_atom": 101, "magnetic_order": "none"}, "notes_on_the_results": {"notes": ["HSE06 puts the conduction bottom at Γ, so the electrons' masses may differ from these."]}, "run_times": {"this_property": ["r²SCAN+rVV10 single point with band energies, 5 runs (16 atoms, 36 k-points): from 15 s (bands at 36 k-points) to 77 s (bands at 320 k-points) on 16 vCPUs (AMD EPYC), summing to 4.1 min.", "r²SCAN+rVV10 single point with band energies (16 atoms, 36 k-points, bands at 1 k-point): 21 s on 4 vCPUs (AMD EPYC).", "BoltzTraP2, band interpolation and Boltzmann transport (16 atoms, 8 bands, 468 irreducible k-points): 4 s on 4 vCPUs (Intel Xeon).", "Together these used 68 vCPU-minutes."]}}